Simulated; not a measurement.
{"material": "amorphous Si₂Y₂O₇ on monolayer WSe₂", "family": "amorphous insulators on monolayer channels", "design": {"channel": "WSe2", "host": "Y", "guest": "Si", "share": 0.5, "nitrogen": 0}, "what": "one periodic stack of amorphous Si₂Y₂O₇ and monolayer WSe₂, with two interfaces", "formula": "W12Y24H8O88Se24Si24", "method": "A stack is periodic, with one perfect trigonal prismatic sheet of 12 formula units between the two faces of a film of the insulator. The film was melted and quenched alone by the learned potential PET-MAD, with every mass set to 25 u, and four hydrogens on each face, which extra anions balance (two H₂O in an oxide). Restraints kept it within 21 Å, the anions apart, and each hydrogen on an anion near its face. That potential, with D3's dispersion, laid the sheet on the film and set the stack's height. Then r²SCAN+rVV10 relaxed its atoms for up to about eight steps at Γ, and r²SCAN at one other k-point lined up the sheet and the film's middle by the potentials at their atoms. The insulator's edges are medians over 6 cells of the glass alone, which PET-MAD quenched and r²SCAN relaxed. They are from PBE0 with 1/ε∞ of exact exchange, in one snapshot of PET-MAD's zero-point and 300 K vibrations. The sheet is cut from the 2H crystal, as r²SCAN+rVV10 relaxes that. Its edges are the free sheet's in HSE06, each moved as spin–orbit coupling moves r²SCAN's. The code is our DFT code, but for the crystal, the spin–orbit shifts and the glass's ε∞, which are VASP's.", "check_against_measurements": {"summary": "This method failed its check, against 20 barriers for holes by photoemission on MoS₂ and WS₂ of one or more layers. A change of insulator was 1.31 eV off (root mean square), where 0.5 was allowed and predicting no change gives 1.28. The values were 1.0 eV off, and the worst, one each of TiO₂ and ZnO, 2.5 eV. Three changes of channel on silica were 0.95 eV off, against 0.57. Six conduction edges by internal photoemission were from 0.4 eV too low to 1.4 eV too high. These figures are from before hydrogen was tethered to the anions in the melt. The channel's gap, which the barrier for electrons subtracts, is unchecked, as are the density, the permittivity and the bonds.", "properties": {}}, "caveats": ["The barriers rest on the dipoles of the film's faces, which the potential and the assumed amount of hydrogen set, and the standard errors leave that out. The potential feels no long-range field, and nothing keeps a film unpolarised. So a stack's barriers are for the film's middle, between faces whose own can differ by 2 eV. An insulator that is grown on a sheet may meet it quite differently, and its screening of the sheet's gap isn't included.", "A stack has a gap if r²SCAN gives it over 0.3 eV at its one k-point. The others are averaged in, and the mean is unsound if they are the majority.", "By our own rule, a cell is partly crystallised if its cations' strongest Bragg peak is over half a perfect crystal's. Glassy ones have 0.15 to 0.4 of it, and some lie between.", "The hybrid's gaps of these glasses can miss those of real films by about 2 eV either way. Silica's is 9.9 eV against a measured 8.9 (Afanas'ev and Stesmans, 2000).", "The quick quench leaves defects in some films, such as molecules of water, or silicon with under four anions."], "against_photoemission": "This very pair wasn't compared. In the check's SiO₂ on multilayer WSe₂, the insulator's conduction edge over the channel's valence edge is 0.41 eV below one group's measured value. This design may miss by another amount.", "this_stack": {"electron_barrier_ev": 2.409, "hole_barrier_ev": 3.125, "r2scan_gap_at_one_k_point_ev": 2.257}, "mean_of_all_stacks": {"electron_barrier_ev": 1.952, "hole_barrier_ev": 3.581, "percent_with_a_gap": 100.0}, "partly_crystallised": false, "strongest_bragg_peak_of_the_cations": 0.17, "closest_pair_across_without_hydrogen": {"atoms": "Se–O", "angstrom": 2.88}, "hydrogens_on_no_anion": 0, "oxygens_with_two_or_more_hydrogens": 1, "silicons_with_under_four_anions": 0, "quench_ps": 14.1, "structure_from_learned_potential": {"lattice_angstrom": [[11.424, 0.0, 0.0], [-5.712, 9.894, 0.0], [0.0, 0.0, 25.078]], "sites_fractional": [["W", 0.1567, 0.6358, 0.0645], ["Se", 0.8227, 0.3011, 0.9979], ["Se", 0.8217, 0.3016, 0.1304], ["W", 0.3232, 0.9678, 0.064], ["Se", 0.9895, 0.6341, 0.9977], ["Se", 0.9886, 0.634, 0.1299], ["W", 0.1563, 0.1347, 0.0639], ["Se", 0.8211, 0.7999, 0.9989], ["Se", 0.8223, 0.8001, 0.1299], ["W", 0.3239, 0.4682, 0.0649], ["Se", 0.9887, 0.1337, 0.9982], ["Se", 0.9894, 0.1342, 0.1305], ["W", 0.4887, 0.8007, 0.0647], ["Se", 0.1576, 0.469, 0.9994], ["Se", 0.1554, 0.468, 0.1307], ["W", 0.488, 0.3, 0.0633], ["Se", 0.1559, 0.9673, 0.9975], ["Se", 0.1558, 0.9677, 0.1301], ["W", 0.6535, 0.6323, 0.0642], ["Se", 0.3219, 0.3018, 0.9979], ["Se", 0.3226, 0.3001, 0.1305], ["W", 0.8219, 0.9681, 0.0644], ["Se", 0.4888, 0.6344, 0.998], ["Se", 0.4899, 0.6348, 0.1312], ["W", 0.6554, 0.1347, 0.064], ["Se", 0.3234, 0.801, 0.9981], ["Se", 0.3224, 0.8021, 0.1311], ["W", 0.8217, 0.4673, 0.0639], ["Se", 0.489, 0.1335, 0.9972], ["Se", 0.4891, 0.135, 0.1301], ["W", 0.9898, 0.8003, 0.064], ["Se", 0.6551, 0.4673, 0.9972], ["Se", 0.6537, 0.4654, 0.1294], ["W", 0.9884, 0.3008, 0.0646], ["Se", 0.6553, 0.9671, 0.998], ["Se", 0.6563, 0.9686, 0.1302], ["Y", 0.4411, 0.4698, 0.4515], ["O", 0.493, 0.776, 0.7422], ["Si", 0.0149, 0.9974, 0.3381], ["O", 0.432, 0.3895, 0.8666], ["O", 0.9726, 0.4291, 0.5566], ["Si", 0.4161, 0.6647, 0.7904], ["Si", 0.3534, 0.2827, 0.6836], ["O", 0.2673, 0.562, 0.77], ["O", 0.3891, 0.1138, 0.3946], ["O", 0.9177, 0.239, 0.4089], ["Y", 0.0583, 0.0375, 0.5447], ["O", 0.7228, 0.9941, 0.4232], ["O", 0.3065, 0.7574, 0.5507], ["O", 0.9105, 0.827, 0.5251], ["O", 0.8349, 0.1656, 0.5105], ["Y", 0.008, 0.7522, 0.3644], ["O", 0.6269, 0.642, 0.5116], ["O", 0.503, 0.5902, 0.8005], ["O", 0.824, 0.5583, 0.5379], ["O", 0.9917, 0.504, 0.8238], ["Si", 0.5578, 0.5003, 0.8296], ["Y", 0.1598, 0.9548, 0.8571], ["O", 0.4693, 0.2811, 0.7184], ["O", 0.4094, 0.645, 0.487], ["Y", 0.3041, 0.8284, 0.7141], ["Y", 0.5857, 0.414, 0.5614], ["O", 0.2089, 0.2881, 0.8043], ["O", 0.342, 0.1469, 0.8233], ["O", 0.0766, 0.6363, 0.73], ["O", 0.6889, 0.6257, 0.8631], ["O", 0.2721, 0.2531, 0.4174], ["Y", 0.5388, 0.2035, 0.7868], ["O", 0.9696, 0.9359, 0.6905], ["O", 0.7119, 0.661, 0.7302], ["Si", 0.4851, 0.6363, 0.3496], ["Y", 0.6941, 0.4739, 0.6969], ["Si", 0.539, 0.7092, 0.5289], ["O", 0.2677, 0.7624, 0.4321], ["O", 0.4915, 0.019, 0.4628], ["O", 0.2014, 0.9411, 0.7162], ["Si", 0.24, 0.6755, 0.3764], ["O", 0.9546, 0.0506, 0.465], ["O", 0.5378, 0.9137, 0.2584], ["O", 0.9045, 0.0231, 0.6007], ["O", 0.1788, 0.1529, 0.8876], ["O", 0.5828, 0.7037, 0.4028], ["O", 0.1959, 0.1729, 0.7044], ["Y", 0.1592, 0.3678, 0.7322], ["Y", 0.682, 0.9944, 0.7444], ["O", 0.3067, 0.6949, 0.6541], ["Y", 0.8367, 0.7968, 0.792], ["O", 0.6921, 0.1165, 0.6186], ["O", 0.9131, 0.4686, 0.4632], ["O", 0.9892, 0.7345, 0.8144], ["Si", 0.9252, 0.7005, 0.5068], ["O", 0.1183, 0.2498, 0.5703], ["O", 0.1519, 0.5228, 0.3941], ["Si", 0.8798, 0.3546, 0.7947], ["O", 0.8005, 0.9296, 0.2525], ["O", 0.7391, 0.2566, 0.8223], ["Si", 0.853, 0.43, 0.5235], ["O", 0.2098, 0.042, 0.478], ["Si", 0.3525, 0.0848, 0.6064], ["O", 0.3784, 0.4814, 0.3625], ["O", 0.201, 0.9759, 0.5874], ["O", 0.8754, 0.4182, 0.353], ["O", 0.863, 0.905, 0.3644], ["O", 0.184, 0.7388, 0.3321], ["O", 0.7028, 0.3056, 0.5299], ["Y", 0.4959, 0.8333, 0.4366], ["O", 0.4319, 0.0386, 0.6509], ["Si", 0.817, 0.2642, 0.3654], ["O", 0.7158, 0.883, 0.6771], ["O", 0.2344, 0.5104, 0.5713], ["Y", 0.1399, 0.5624, 0.4911], ["Y", 0.755, 0.4703, 0.408], ["Y", 0.7867, 0.8289, 0.4518], ["O", 0.6271, 0.3026, 0.6342], ["O", 0.5824, 0.6954, 0.2995], ["O", 0.3526, 0.4241, 0.6856], ["Si", 0.2955, 0.2522, 0.8453], ["Si", 0.3257, 0.6655, 0.5944], ["Si", 0.1134, 0.0122, 0.7233], ["O", 0.4216, 0.7515, 0.8444], ["O", 0.064, 0.1521, 0.3281], ["O", 0.3246, 0.9179, 0.8851], ["Si", 0.9694, 0.5048, 0.6917], ["O", 0.6695, 0.2261, 0.3994], ["Si", 0.2337, 0.3811, 0.5402], ["O", 0.9445, 0.9124, 0.8764], ["Y", 0.9334, 0.2452, 0.6077], ["O", 0.881, 0.6919, 0.4425], ["O", 0.6187, 0.8693, 0.5127], ["Y", 0.6993, 0.9543, 0.3227], ["O", 0.1857, 0.3907, 0.4789], ["O", 0.2227, 0.7673, 0.8034], ["Y", 0.9935, 0.1294, 0.8366], ["O", 0.4424, 0.1037, 0.5537], ["O", 0.3797, 0.3931, 0.5357], ["O", 0.4596, 0.9688, 0.7903], ["O", 0.0615, 0.0008, 0.7852], ["O", 0.6206, 0.4274, 0.7959], ["O", 0.81, 0.6019, 0.221], ["O", 0.5838, 0.4114, 0.4579], ["O", 0.8089, 0.6219, 0.3421], ["Y", 0.5583, 0.6598, 0.6772], ["Y", 0.1462, 0.3254, 0.3844], ["Si", 0.6008, 0.1598, 0.655], ["O", 0.6082, 0.5322, 0.6311], ["O", 0.3323, 0.0504, 0.2548], ["Si", 0.8731, 0.9893, 0.6632], ["Y", 0.2761, 0.9105, 0.512], ["Si", 0.5178, 0.094, 0.4047], ["O", 0.3578, 0.2255, 0.6233], ["O", 0.8522, 0.4122, 0.7381], ["O", 0.3918, 0.7147, 0.3529], ["O", 0.4844, 0.6926, 0.5906], ["Y", 0.6293, 0.0888, 0.5357], ["O", 0.1255, 0.9904, 0.3819], ["O", 0.6304, 0.1491, 0.717], ["Si", 0.3689, 0.8599, 0.8368], ["Si", 0.8586, 0.115, 0.4541], ["O", 0.0356, 0.4161, 0.672], ["Si", 0.251, 0.1051, 0.4193], ["O", 0.8896, 0.5489, 0.6538], ["O", 0.5072, 0.9811, 0.3622], ["O", 0.7997, 0.967, 0.8013], ["O", 0.9678, 0.281, 0.7856], ["O", 0.0761, 0.7257, 0.5081], ["O", 0.0116, 0.8836, 0.2967], ["Y", 0.3676, 0.9151, 0.2917], ["O", 0.0233, 0.3142, 0.8906], ["Y", 0.7867, 0.7284, 0.2751], ["Si", 0.0614, 0.6527, 0.7951], ["O", 0.9033, 0.1317, 0.6898], ["O", 0.7853, 0.1628, 0.3176], ["H", 0.2862, 0.0963, 0.2432], ["H", 0.5726, 0.9081, 0.2241], ["H", 0.8758, 0.0069, 0.2363], ["H", 0.8179, 0.5261, 0.2327], ["H", 0.04, 0.394, 0.8705], ["H", 0.8958, 0.8786, 0.9093], ["H", 0.7474, 0.5965, 0.8787], ["H", 0.0716, 0.3473, 0.924]]}, "structure_after_r2scan": {"lattice_angstrom": [[11.424, 0.0, 0.0], [-5.712, 9.894, 0.0], [0.0, 0.0, 25.078]], "sites_fractional": [["W", 0.1569, 0.6129, 0.0656], ["Se", 0.8235, 0.2784, 0.9987], ["Se", 0.8223, 0.2776, 0.1321], ["W", 0.3242, 0.9448, 0.0646], ["Se", 0.9903, 0.6111, 0.9984], ["Se", 0.99, 0.6112, 0.1322], ["W", 0.1565, 0.1115, 0.0651], ["Se", 0.8223, 0.7766, 0.9996], ["Se", 0.8236, 0.7785, 0.1315], ["W", 0.3256, 0.4446, 0.0663], ["Se", 0.9897, 0.1117, 0.9987], ["Se", 0.9901, 0.1112, 0.1321], ["W", 0.4895, 0.7768, 0.0655], ["Se", 0.1597, 0.4462, 0.0008], ["Se", 0.1569, 0.445, 0.1322], ["W", 0.4894, 0.2763, 0.0647], ["Se", 0.1564, 0.9446, 0.9983], ["Se", 0.1572, 0.9444, 0.1315], ["W", 0.6556, 0.6099, 0.0657], ["Se", 0.3233, 0.2784, 0.9988], ["Se", 0.3238, 0.2763, 0.1323], ["W", 0.8236, 0.9453, 0.0652], ["Se", 0.4898, 0.6104, 0.9988], ["Se", 0.491, 0.6117, 0.133], ["W", 0.6562, 0.1118, 0.0648], ["Se", 0.3239, 0.7774, 0.9985], ["Se", 0.3235, 0.7791, 0.1322], ["W", 0.8236, 0.4449, 0.0654], ["Se", 0.4899, 0.1108, 0.9975], ["Se", 0.4901, 0.1108, 0.1316], ["W", 0.9902, 0.7769, 0.0654], ["Se", 0.6566, 0.4443, 0.9985], ["Se", 0.655, 0.442, 0.1315], ["W", 0.9891, 0.2774, 0.0658], ["Se", 0.6559, 0.9439, 0.9984], ["Se", 0.6568, 0.9455, 0.131], ["Y", 0.4421, 0.4748, 0.4503], ["O", 0.4996, 0.7846, 0.7433], ["Si", 0.0149, 0.0049, 0.3365], ["O", 0.4257, 0.3921, 0.868], ["O", 0.9737, 0.4345, 0.5561], ["Si", 0.4212, 0.6748, 0.7916], ["Si", 0.3503, 0.286, 0.684], ["O", 0.2734, 0.5713, 0.7699], ["O", 0.3888, 0.1197, 0.3943], ["O", 0.9177, 0.2464, 0.4075], ["Y", 0.0601, 0.0467, 0.5429], ["O", 0.723, 0.0011, 0.4216], ["O", 0.3225, 0.7769, 0.5503], ["O", 0.9142, 0.8351, 0.5234], ["O", 0.8328, 0.172, 0.5089], ["Y", 0.0089, 0.7592, 0.362], ["O", 0.6288, 0.6434, 0.5114], ["O", 0.5085, 0.6018, 0.8045], ["O", 0.8272, 0.5657, 0.5367], ["O", 0.9875, 0.505, 0.8239], ["Si", 0.554, 0.5022, 0.8321], ["Y", 0.1543, 0.9572, 0.8569], ["O", 0.4667, 0.2836, 0.7182], ["O", 0.4131, 0.6513, 0.4863], ["Y", 0.3029, 0.8328, 0.7155], ["Y", 0.5876, 0.4228, 0.5607], ["O", 0.2043, 0.2929, 0.8053], ["O", 0.3359, 0.1503, 0.8232], ["O", 0.0745, 0.6383, 0.7303], ["O", 0.6862, 0.6225, 0.8666], ["O", 0.2717, 0.26, 0.4162], ["Y", 0.5328, 0.2043, 0.787], ["O", 0.9727, 0.9415, 0.6866], ["O", 0.7085, 0.6645, 0.7307], ["Si", 0.4877, 0.6435, 0.3492], ["Y", 0.691, 0.4782, 0.6971], ["Si", 0.5435, 0.714, 0.5278], ["O", 0.27, 0.771, 0.4315], ["O", 0.4938, 0.0267, 0.4623], ["O", 0.2005, 0.9458, 0.7179], ["Si", 0.2434, 0.6854, 0.3756], ["O", 0.9555, 0.0592, 0.4636], ["O", 0.5342, 0.9178, 0.2579], ["O", 0.9048, 0.0314, 0.5985], ["O", 0.1723, 0.1546, 0.8878], ["O", 0.5855, 0.7097, 0.4025], ["O", 0.1938, 0.1772, 0.7057], ["Y", 0.1601, 0.3758, 0.7335], ["Y", 0.6892, 0.0037, 0.741], ["O", 0.3138, 0.7047, 0.6537], ["Y", 0.8261, 0.7951, 0.7952], ["O", 0.6904, 0.1223, 0.6188], ["O", 0.9143, 0.474, 0.4626], ["O", 0.9825, 0.7351, 0.8139], ["Si", 0.9296, 0.7082, 0.5058], ["O", 0.1196, 0.26, 0.57], ["O", 0.1536, 0.532, 0.393], ["Si", 0.8751, 0.3566, 0.7946], ["O", 0.8019, 0.9368, 0.2516], ["O", 0.7341, 0.2603, 0.8223], ["Si", 0.854, 0.4355, 0.5229], ["O", 0.2089, 0.0485, 0.4767], ["Si", 0.3515, 0.0915, 0.6054], ["O", 0.3802, 0.4886, 0.3618], ["O", 0.2007, 0.9824, 0.5856], ["O", 0.8759, 0.4257, 0.3519], ["O", 0.8635, 0.9133, 0.3631], ["O", 0.1887, 0.7495, 0.3312], ["O", 0.7035, 0.312, 0.5301], ["Y", 0.4984, 0.8399, 0.4365], ["O", 0.4298, 0.0449, 0.65], ["Si", 0.8166, 0.2712, 0.3639], ["O", 0.7166, 0.8855, 0.6745], ["O", 0.2376, 0.5234, 0.5696], ["Y", 0.1399, 0.5687, 0.489], ["Y", 0.7571, 0.4785, 0.4072], ["Y", 0.7891, 0.8356, 0.4502], ["O", 0.6249, 0.3082, 0.6341], ["O", 0.5843, 0.7028, 0.299], ["O", 0.3511, 0.4282, 0.6864], ["Si", 0.2899, 0.2551, 0.8461], ["Si", 0.3329, 0.6781, 0.5933], ["Si", 0.11, 0.0152, 0.7233], ["O", 0.4207, 0.7592, 0.8452], ["O", 0.0649, 0.1602, 0.3271], ["O", 0.3174, 0.9198, 0.8864], ["Si", 0.9666, 0.5082, 0.6916], ["O", 0.6698, 0.2336, 0.3984], ["Si", 0.2352, 0.3912, 0.5397], ["O", 0.9396, 0.9144, 0.8769], ["Y", 0.9339, 0.2519, 0.6074], ["O", 0.8876, 0.6999, 0.4413], ["O", 0.6265, 0.8736, 0.5109], ["Y", 0.6981, 0.9601, 0.3211], ["O", 0.1869, 0.3983, 0.4783], ["O", 0.2163, 0.7668, 0.8049], ["Y", 0.9875, 0.1303, 0.8362], ["O", 0.4427, 0.1129, 0.5529], ["O", 0.3803, 0.4006, 0.5353], ["O", 0.4478, 0.97, 0.79], ["O", 0.053, 0.0011, 0.7844], ["O", 0.6137, 0.429, 0.7967], ["O", 0.81, 0.6015, 0.2214], ["O", 0.5845, 0.4157, 0.4563], ["O", 0.8087, 0.6307, 0.3412], ["Y", 0.5568, 0.665, 0.6769], ["Y", 0.1474, 0.3336, 0.3831], ["Si", 0.5982, 0.1654, 0.655], ["O", 0.6064, 0.5371, 0.6313], ["O", 0.3437, 0.0758, 0.2591], ["Si", 0.8736, 0.9925, 0.6607], ["Y", 0.278, 0.9186, 0.5106], ["Si", 0.5186, 0.1012, 0.4042], ["O", 0.3538, 0.23, 0.6234], ["O", 0.8493, 0.4157, 0.738], ["O", 0.3956, 0.7227, 0.3538], ["O", 0.4888, 0.6988, 0.5895], ["Y", 0.629, 0.0943, 0.5357], ["O", 0.1257, 0.9975, 0.3803], ["O", 0.6269, 0.1527, 0.717], ["Si", 0.3626, 0.863, 0.8378], ["Si", 0.858, 0.1221, 0.4525], ["O", 0.0341, 0.4202, 0.6722], ["Si", 0.25, 0.1117, 0.4179], ["O", 0.8862, 0.5513, 0.6537], ["O", 0.5074, 0.9884, 0.3615], ["O", 0.7954, 0.9694, 0.8008], ["O", 0.9616, 0.2815, 0.7845], ["O", 0.08, 0.7317, 0.5086], ["O", 0.0108, 0.8903, 0.2953], ["Y", 0.3698, 0.93, 0.2909], ["O", 0.0153, 0.3111, 0.8917], ["Y", 0.7867, 0.734, 0.2729], ["Si", 0.0561, 0.6543, 0.7954], ["O", 0.9001, 0.1326, 0.6891], ["O", 0.7831, 0.1687, 0.3164], ["H", 0.3178, 0.1394, 0.2474], ["H", 0.5682, 0.9107, 0.2235], ["H", 0.8755, 0.012, 0.2337], ["H", 0.8115, 0.5243, 0.2361], ["H", 0.0337, 0.3941, 0.8736], ["H", 0.8917, 0.8817, 0.9101], ["H", 0.7431, 0.5916, 0.8823], ["H", 0.0744, 0.3397, 0.9225]]}, "definitions": "The barrier for holes is the channel's valence edge less the insulator's, and that for electrons is the insulator's conduction edge less the channel's. By our own rule, the glass's valence edge passes over one filled level for every 20 anions, which in oxides usually puts it 0.2 to 0.7 eV under the highest, and with nitrogen can put it further. Its conduction edge passes over up to as many empty levels that are spread over fewer than ten atoms.", "run_times": ["r²SCAN and HSE06 on the channel in our DFT code, 2 runs (3 to 12 atoms): 24 to 45 s each on 16 vCPUs (AMD EPYC, Intel Xeon).", "melt, quench and vibrations of the glass with PET-MAD, 6 runs (110 atoms): 1,613 to 2,934 s each on 4 vCPUs (AMD EPYC).", "r²SCAN relaxation of the glass in our DFT code, 6 runs (110 atoms): 93 to 789 s each on 16 vCPUs (AMD EPYC, Intel Xeon).", "levels of the glass in our DFT code, once with HSE06 and twice with dielectric-dependent PBE0, 6 runs (110 atoms): 239 to 396 s each on 16 vCPUs (AMD EPYC, Intel Xeon).", "melt and quench of the film with PET-MAD, 16 runs (144 atoms): 1,553 to 2,821 s each on 4 vCPUs (AMD EPYC).", "relaxation of the sheet on the film with PET-MAD and D3, 16 runs (180 atoms): 412 to 850 s each on 4 vCPUs (AMD EPYC).", "r²SCAN+rVV10 relaxation of the stack in our DFT code, 16 runs (180 atoms): 55 to 160 s each on 16 vCPUs (AMD EPYC, Intel Xeon)."]}